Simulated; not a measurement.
{"formula": "Sr3Al3NbSi2O14", "space_group": "P321", "property": "Seebeck coefficient against doping and temperature", "of": {"carriers": "electrons"}, "method": {"name": "Boltzmann equation at a constant relaxation time, on r²SCAN's bands with spin–orbit coupling", "program": "The DFT code and BoltzTraP2 26.3.1"}, "notes": ["BoltzTraP2 interpolated the bands from 45 k-points that symmetry leaves distinct, and misses further points near the edges by about 3 meV.", "Each mass is that of one parabolic band with as many electrons and the same conductivity or Seebeck coefficient.", "While one sign of carrier conducts, the coefficient depends on how the relaxation time changes with energy, and not on its length. The second set of values has scattering in proportion to the density of states, which in doped crystals missed measurements by more, nearly always falling short, and sometimes had the wrong sign.", "Doping only moves the Fermi level in the static crystal's bands, which is crude at 10²¹ per cm³. Phonon drag and polarons are left out, and whether the crystal can be so doped or so heated isn't calculated.", "The remaining notes are on the crystal's structure and ground state.", "In a wide-gap oxide of Ti, V, Nb, Ta, Mo or W, the gap in r²SCAN is typically 0 to 15% below the measured edge of absorption, by our tests."], "caution": "Some of these results are doubtful; see the notes after them.", "values": {"net_doping_per_cm3": [1e+18, 1e+19, 1e+20, 1e+21], "seebeck_coefficient_microvolt_per_K": {"300 K": [-792, -594, -394, -186], "600 K": [-804, -606, -407, -202], "900 K": [-816, -618, -419, -216]}, "seebeck_coefficient_with_scattering_by_density_of_states_microvolt_per_K": {"300 K": [-799, -600, -401, -190], "600 K": [-805, -607, -408, -202], "900 K": [-828, -629, -431, -230]}, "seebeck_coefficient_by_axis_microvolt_per_K": {"a": {"300 K": [-737, -539, -340, -135], "600 K": [-786, -587, -389, -189], "900 K": [-820, -622, -423, -225]}, "c": {"300 K": [-794, -595, -396, -187], "600 K": [-804, -606, -407, -202], "900 K": [-816, -618, -419, -216]}}, "conductivity_over_relaxation_time_1e18_per_ohm_m_s": {"300 K": [0.0039, 0.039, 0.39, 4.0], "600 K": [0.003, 0.03, 0.3, 2.8], "900 K": [0.0022, 0.022, 0.22, 2.1]}, "conductivity_over_relaxation_time_by_axis_1e18_per_ohm_m_s": {"a": {"300 K": [0.00012, 0.0012, 0.011, 0.095], "600 K": [6.6e-05, 0.00066, 0.0065, 0.058], "900 K": [4.7e-05, 0.00047, 0.0046, 0.043]}, "c": {"300 K": [0.011, 0.12, 1.2, 12], "600 K": [0.0089, 0.089, 0.89, 8.4], "900 K": [0.0066, 0.066, 0.65, 6.1]}}, "fermi_level_above_the_conduction_band_bottom_eV": {"300 K": [-0.19, -0.13, -0.07, 0.0], "600 K": [-0.42, -0.3, -0.18, -0.05], "900 K": [-0.65, -0.47, -0.29, -0.11]}, "conductivity_mass_in_electron_masses": {"300 K": [7.2, 7.2, 7.2, 7.1], "600 K": [9.4, 9.4, 9.4, 9.9], "900 K": [13, 13, 13, 14]}, "seebeck_mass_in_electron_masses": {"300 K": [10, 10, 10, 8.5], "600 K": [5.5, 5.5, 5.5, 4.9], "900 K": [4.1, 4.1, 4.0, 3.7]}, "highest_power_factor_over_relaxation_time_1e10_W_per_m_K2_s": {"300 K": 14, "600 K": 12, "900 K": 9.6}, "doping_at_that_power_factor_per_cm3": {"300 K": 1e+21, "600 K": 1e+21, "900 K": 1e+21}, "seebeck_coefficient_at_that_power_factor_microvolt_per_K": {"300 K": -190, "600 K": -202, "900 K": -216}, "gap_of_these_bands_eV": 4.51}, "structure": {"cell": {"a": 8.229, "c": 5.009}, "sites": [["Sr", "3e", 0.426, 0, 0], ["Al", "3f", 0.7421, 0, 0.5], ["Nb", "1a", 0, 0, 0], ["Si", "2d", "1/3", "2/3", 0.4708], ["O", "2d", "1/3", "2/3", 0.7897], ["O", "6g", 0.1026, 0.2231, 0.7632], ["O", "6g", 0.1649, 0.6938, 0.3412]], "relaxed_in": "r²SCAN", "starting_structure": "a calculated one from the Materials Cloud three-dimensional crystals database, as copied in the data set Massive Atomic Diversity"}, "ground_state": {"method": "r²SCAN", "program": "dft", "energy_above_hull_meV_per_atom": 0, "magnetic_order": "none"}, "notes_on_the_results": {"notes": ["The electrons are so heavy that they may hop rather than move in bands, which the calculation assumes.", "The bands have a gap of 4.51 eV, against a gap of 4.52 eV without spin–orbit coupling.", "Within 0.3 eV of their bottom, the conduction bands have minima at L (one valley), at Γ (one valley), at H (one valley, 0.09 eV higher), at a point near k = (0, 0, 0.18) (2 valleys, with one spin, 0.25 eV higher) and further off at other points. Here k is in the reciprocal axes of the conventional cell. Valleys with a barrier of under 15 meV between them count as one. Where the coupling parts the spins, a valley that is named for a point may lie beside it.", "The values without an axis are for grains of all orientations side by side. It can conduct under 5% as well in the plane of a and b as it does at best, so the coefficient there is of little use.", "The highest power factor is sought among the dopings of 10¹⁷ to 10²¹ per cm³ that give the coefficient the carriers' own sign, and leave the Fermi level within 0.5 eV of the gap. At 600 and 900 K it is still rising at one of those limits."], "on_the_method": {"known_error": "In our only tests with gaps over 1 eV in r²SCAN, on three oxides and TiCoSb, whose gaps reach 2.2 eV, it fell short of all 14 measured coefficients, typically by a third."}}, "run_times": {"this_property": ["r²SCAN+SOC single point with band energies, 2 runs (23 atoms, 36 k-points): 40 s (bands at 27 k-points) and 66 s (bands at 58 k-points) on 16 vCPUs (AMD EPYC).", "BoltzTraP2, band interpolation and Boltzmann transport (23 atoms, 34 bands, 45 irreducible k-points): 9 s on 4 vCPUs (AMD EPYC).", "BoltzTraP2, band interpolation and search for valleys (23 atoms, 34 bands, 45 irreducible k-points): 3 s on 4 vCPUs (AMD EPYC).", "Together these used 29 vCPU-minutes."]}}